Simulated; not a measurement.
{"formula": "In2Sn3Bi2", "space_group": "Pnnm", "property": "band gap", "method": {"name": "HSE06, without phonons or spin–orbit coupling, but for the values that name the coupling", "program": "dft", "known_error": "In our tests HSE06 closed several narrow gaps, of up to 0.3 eV, and an optical one of 0.75 eV. A zero can also be false where the real crystal has a lower symmetry."}, "values": {"band_gap_eV": 0.0, "band_gap_with_spin_orbit_eV": 0.0}, "structure": {"cell": {"a": 6.618, "b": 10.668, "c": 5.667}, "sites": [["In", "4g", 0.1807, 0.2711, 0], ["Sn", "2a", 0, 0, 0], ["Sn", "4g", 0.4115, 0.8629, 0], ["Bi", "4g", 0.2836, 0.578, 0]], "relaxed_in": "r²SCAN+rVV10", "starting_structure": "a calculated one from the Alexandria database"}, "ground_state": {"method": "r²SCAN+rVV10", "program": "dft", "energy_above_hull_meV_per_atom": 138, "band_gap_eV": 0.0, "band_gap_with_spin_orbit_eV": 0.0, "magnetic_order": "none"}, "notes_on_the_results": {"notes": ["When HSE06 is made self-consistent with spin–orbit coupling, there is still no gap.", "The remaining notes are on the crystal's structure and ground state.", "The crystal's relaxation began in space group P2_1/c with 14 atoms in the primitive cell, and ended within 0.03 Å of the higher symmetry of space group Pnnm."]}, "run_times": {"this_property": ["HSE06 single point with band energies (14 atoms, 40 k-points, bands at 12 k-points): 2.9 min on 32 vCPUs (AMD EPYC).", "r²SCAN+SOC single point with band energies (14 atoms, 72 k-points, with a search for the band edges over many further k-points): 6 s on one H100 GPU.", "HSE06+SOC single point with band energies (14 atoms, 40 k-points, bands at 3 k-points): 3.0 h on 16 vCPUs (AMD EPYC).", "r²SCAN single point, 2 runs (14 atoms): 11 s (24 k-points) and 2.0 min (240 k-points) on 4 vCPUs.", "r²SCAN single point with band energies (14 atoms, 120 k-points, bands at 188 k-points): 3 s on one H100 GPU.", "Together these used 50 vCPU-hours and 9 s of an H100."]}}